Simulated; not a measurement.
{"material": "ScIn₃ on GaN(10-10)", "family": "contacts to nitride semiconductors", "design": {"semiconductor": "GaN", "face": "(10-10)", "contact": "ScIn3"}, "name": "ScIn₃ on GaN(10-10)", "semiconductor": "GaN", "semiconductor_face": "(10-10)", "contact": "ScIn3", "contact_structure": "relaxed from COD 1539387", "contact_space_group": "Pm-3m", "spin": "none, so any magnetic order is left out", "terminating_element": null, "segregated_element": null, "method": "Periodic cells of alternating semiconductor and contact, each with two interfaces and its own orientation of the contact, which takes the strain. The learned potential PET-MAD chose each cell's endings and arrangement. Our DFT code then relaxed all but the semiconductor's middle in r²SCAN (PAW, 480 eV). A barrier joins r²SCAN's Fermi level to the bulk's HSE06 band edges through the electrostatic potential in that middle, with spin–orbit coupling in the valence edge. It and the interface energy are means of the cell's two interfaces. The interface energy is against the bulk semiconductor and the strained contact, whose strain energy is the learned potential's, at the chemical potentials given, which are in the middle of any range that is left free, and against the pure element for any added atoms. That with no reservoir has each cell at the potentials that favour it least, of those that the two crystals allow. A relaxation has settled once its forces are under 0.12 eV/Å and the next step promises under 0.03 eV, or once they are under 0.35 eV/Å and two steps have gained under 0.03 eV.", "check_against_measurements": {"summary": "This method failed its comparison with measurements on such contacts. Against published electron barriers of 13 contacts on GaN and AlN, it was 1.16 eV off (root mean square), though studies of n-type and p-type layers differ by more than that among themselves. Within one study, the difference between two contacts was 1.00 eV off, which is worse than the 0.42 eV of predicting none. AlGaN₂, BN, most compounds and interface energies are unchecked. That comparison came before the search was made to favour stoichiometric faces, and a rerun of most of its cases was still worse than predicting none. The calculated gaps of GaN and AlN are 3.15 and 5.61 eV, against a measured 3.43 (Liu et al., MRS Proceedings) and 6.02 (Physical Review B 82, 075208, 2010). So these values are this method's, and aren't known to be a real contact's.", "properties": {}}, "notes": ["with one cell, the barrier is that of the arrangement found, and another search could give a different one", "every interface is clean and at 0 K; the search lets the outer 3 to 4 Å of each crystal mix, which for a reactive metal can take up most or all of the contact, as that may be only 11 Å thick", "the search is short and can miss the lowest arrangement, and the barriers have no image lowering or band bending", "the k-mesh is shifted to leave out the zone's centre, so states at a band's very edge aren't sampled; a negative barrier means that the Fermi level lies in the band, and its size is rough", "VASP supplied the band edges' small steps from the k-mesh to the true extrema, and the spin–orbit shift", "in choosing the cells, any more or less N than a stoichiometric face has was priced at whichever end of the semiconductor's range of chemical potentials favours it least"], "caution": "Some of these results are doubtful; see the notes after them.", "electron_barrier_eV": 0.53, "hole_barrier_eV": 2.63, "hse06_band_gap_eV": 3.15, "interface_energy_J_per_m2": 0.85, "interface_energy_with_no_reservoir_J_per_m2": 1.24, "values_are": "means over the cells", "cells_without_a_result": 0, "barrier_standard_error_eV": 0.34, "barrier_standard_error_is": "from the difference between a cell's two interfaces", "chemical_potentials_against_the_elements_eV": {"Ga": -0.65, "N": -0.65, "Sc": -0.81, "In": -0.27}, "cells": [{"contact_face": "(111)", "contact_strains_percent": [0.5, -5.5], "area_angstrom2": 33.1, "formula": "Ga32In15N32Sc7", "electron_barrier_eV": 0.53, "hole_barrier_eV": 2.63, "interface_energy_J_per_m2": 0.85, "rough_electron_barriers_at_the_semiconductors_upper_and_lower_faces_from_the_field_in_its_middle_eV": [0.18, 0.87], "k_mesh": [6, 6, 1], "largest_force_eV_per_angstrom": 0.067, "relaxation_settled": true, "thickest_mixed_layer_angstrom": 0.0, "contact_atoms": 22, "contact_atoms_over_3.6_angstrom_from_the_semiconductors": 14, "structure_from_the_learned_potential": {"lattice_angstrom": [[3.188, 5.194, 0.0], [-3.188, 5.194, 0.0], [-1.591, -2.289, 37.856]], "species": ["In", "In", "In", "In", "In", "Sc", "Sc", "N", "Ga", "N", "Ga", "N", "Ga", "Ga", "N", "N", "N", "Ga", "Ga", "N", "N", "Ga", "Ga", "Ga", "N", "Ga", "N", "Ga", "N", "Ga", "N", "Ga", "N", "Ga", "N", "Ga", "N", "Ga", "N", "Ga", "N", "Ga", "N", "Ga", "N", "Ga", "N", "Ga", "N", "Ga", "N", "Ga", "N", "Ga", "N", "Ga", "Ga", "N", "N", "Ga", "Ga", "N", "N", "Ga", "N", "N", "Ga", "Ga", "Ga", "N", "N", "Sc", "Sc", "In", "In", "In", "In", "Sc", "In", "Sc", "In", "In", "In", "Sc", "In", "In"], "cartesian_positions_angstrom": [[1.539, 4.786, -15.08], [-0.091, 2.262, -14.975], [0.057, 7.505, -14.97], [0.022, 0.438, -12.619], [-0.072, 5.64, -12.619], [1.574, 3.094, -12.252], [-1.614, 3.023, -12.113], [1.592, 3.243, -10.158], [1.595, 5.203, -10.101], [-1.596, 3.245, -10.09], [-1.592, 5.196, -10.06], [-0.001, 0.65, -9.181], [0.015, 2.604, -9.206], [-0.018, 7.798, -9.206], [0.003, 5.844, -9.18], [-0.005, 8.424, -7.371], [0.004, 3.229, -7.372], [-0.002, 10.376, -7.323], [0.003, 5.182, -7.323], [-1.595, 5.829, -6.437], [1.594, 5.833, -6.435], [1.594, 7.789, -6.44], [-1.594, 7.786, -6.433], [1.594, 5.193, -4.585], [1.594, 3.238, -4.606], [-1.594, 5.192, -4.585], [-1.595, 3.237, -4.609], [0.0, 2.599, -3.682], [0.0, 0.642, -3.682], [0.0, 7.792, -3.682], [0.0, 5.836, -3.682], [0.0, 0.002, -1.841], [0.0, 8.433, -1.841], [0.0, 5.196, -1.841], [0.0, 3.239, -1.841], [1.594, 2.599, -0.92], [-1.594, 5.836, -0.92], [-1.594, 2.599, -0.92], [1.594, 5.836, -0.92], [-1.594, 5.196, 0.92], [-1.594, 3.239, 0.92], [1.594, 5.196, 0.92], [1.594, 3.239, 0.92], [0.0, 7.792, 1.841], [0.0, 5.836, 1.841], [0.0, 2.599, 1.841], [0.0, 0.642, 1.841], [0.0, 5.196, 3.682], [0.0, 3.239, 3.682], [0.0, 0.002, 3.682], [0.0, 8.433, 3.682], [-1.593, 2.6, 4.585], [1.592, 5.838, 4.613], [1.594, 2.6, 4.585], [-1.593, 5.838, 4.612], [-1.588, 5.188, 6.422], [1.591, 5.188, 6.424], [1.594, 3.236, 6.447], [-1.593, 3.236, 6.447], [0.001, 7.782, 7.337], [0.0, 2.604, 7.348], [0.001, 0.65, 7.352], [0.0, 5.827, 7.385], [0.006, 10.377, 9.12], [0.002, 8.429, 9.191], [0.001, 3.227, 9.215], [0.003, 5.174, 9.186], [1.591, 7.847, 10.18], [1.6, 2.654, 10.177], [1.603, 5.811, 10.236], [-1.602, 5.815, 10.237], [-0.032, 0.362, 11.84], [-0.032, 5.892, 11.97], [-1.463, 3.122, 12.889], [1.43, 3.119, 12.889], [1.609, 5.622, 14.702], [-1.669, 5.644, 14.701], [-0.005, 8.143, 15.272], [1.454, 3.376, 17.575], [-0.03, 0.697, 17.461], [-1.516, 3.378, 17.602], [-0.028, 6.012, 17.509], [1.532, 6.876, 20.219], [-0.024, 4.269, 20.219], [-1.586, 6.877, 20.215], [-0.023, 9.467, 20.301]]}, "structure_relaxed_in_r2scan": {"lattice_angstrom": [[3.188, 5.194, 0.0], [-3.188, 5.194, 0.0], [-1.592, -2.095, 37.905]], "species": ["In", "In", "In", "In", "In", "Sc", "Sc", "N", "Ga", "N", "Ga", "N", "Ga", "Ga", "N", "N", "N", "Ga", "Ga", "N", "N", "Ga", "Ga", "Ga", "N", "Ga", "N", "Ga", "N", "Ga", "N", "Ga", "N", "Ga", "N", "Ga", "N", "Ga", "N", "Ga", "N", "Ga", "N", "Ga", "N", "Ga", "N", "Ga", "N", "Ga", "N", "Ga", "N", "Ga", "N", "Ga", "Ga", "N", "N", "Ga", "Ga", "N", "N", "Ga", "N", "N", "Ga", "Ga", "Ga", "N", "N", "Sc", "Sc", "In", "In", "In", "In", "Sc", "In", "Sc", "In", "In", "In", "Sc", "In", "In"], "cartesian_positions_angstrom": [[1.57, 4.758, -15.11], [-0.105, 2.271, -14.974], [0.066, 7.468, -14.973], [0.031, 0.356, -12.632], [-0.061, 5.552, -12.628], [1.582, 3.06, -12.232], [-1.606, 2.946, -12.108], [1.592, 3.274, -10.134], [1.595, 5.246, -10.154], [-1.597, 3.266, -10.074], [-1.593, 5.22, -10.096], [0.0, 0.67, -9.174], [0.014, 2.624, -9.211], [-0.019, 7.818, -9.21], [0.001, 5.865, -9.173], [-0.005, 8.442, -7.351], [0.004, 3.248, -7.351], [-0.003, 10.395, -7.345], [0.003, 5.201, -7.345], [-1.594, 5.842, -6.429], [1.594, 5.845, -6.429], [1.594, 7.8, -6.446], [-1.595, 7.797, -6.438], [1.594, 5.196, -4.599], [1.594, 3.241, -4.592], [-1.594, 5.195, -4.599], [-1.594, 3.24, -4.596], [0.0, 2.599, -3.682], [0.0, 0.642, -3.682], [0.0, 7.792, -3.682], [0.0, 5.836, -3.682], [0.0, 0.002, -1.841], [0.0, 8.433, -1.841], [0.0, 5.196, -1.841], [0.0, 3.239, -1.841], [1.594, 2.599, -0.92], [-1.594, 5.836, -0.92], [-1.594, 2.599, -0.92], [1.594, 5.836, -0.92], [-1.594, 5.196, 0.92], [-1.594, 3.239, 0.92], [1.594, 5.196, 0.92], [1.594, 3.239, 0.92], [0.0, 7.792, 1.841], [0.0, 5.836, 1.841], [0.0, 2.599, 1.841], [0.0, 0.642, 1.841], [0.0, 5.196, 3.682], [0.0, 3.239, 3.682], [0.0, 0.002, 3.682], [0.0, 8.433, 3.682], [-1.593, 2.599, 4.597], [1.593, 5.836, 4.603], [1.593, 2.599, 4.597], [-1.593, 5.836, 4.603], [-1.59, 5.19, 6.435], [1.589, 5.19, 6.435], [1.593, 3.237, 6.435], [-1.594, 3.237, 6.435], [-0.001, 7.786, 7.354], [-0.001, 2.609, 7.367], [0.0, 0.653, 7.343], [-0.0, 5.83, 7.372], [0.002, 10.378, 9.138], [-0.001, 8.433, 9.171], [-0.002, 3.24, 9.201], [-0.0, 5.182, 9.205], [1.585, 7.853, 10.199], [1.599, 2.661, 10.2], [1.607, 5.824, 10.211], [-1.609, 5.825, 10.215], [-0.025, 0.397, 11.862], [-0.026, 5.88, 12.032], [-1.486, 3.113, 12.829], [1.448, 3.114, 12.83], [1.574, 5.431, 14.72], [-1.61, 5.429, 14.722], [-0.018, 7.927, 15.225], [1.46, 3.44, 17.48], [-0.021, 0.749, 17.398], [-1.501, 3.44, 17.483], [-0.021, 6.063, 17.601], [1.564, 6.936, 20.17], [-0.021, 4.326, 20.208], [-1.606, 6.936, 20.169], [-0.021, 9.508, 20.348]]}}], "notes_on_the_results": {"notes": ["at electron barriers under 0.29 eV the Fermi level is inside r²SCAN's own conduction band, whose electrons may hold the barrier up", "the search could add or remove atoms at the chemical potentials given, as if from a reservoir, and the interface energy includes what that gained; had the two crystals been their only source, with pure elements left over, the same cells would give 1.24 J/m², or less if those elements reacted in turn"]}, "run_times": ["structure search with the learned potential PET-MAD (86 atoms): 320 s on 16 vCPUs (AMD EPYC).", "r²SCAN relaxation in our DFT code (86 atoms): 247 s on 16 vCPUs (Intel Xeon).", "r²SCAN single point in our DFT code (86 atoms): 380 s on 16 vCPUs (AMD EPYC)."]}